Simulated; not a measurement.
{"formula": "BaSrZn2F8", "space_group": "I-4", "property": "Seebeck coefficient against doping and temperature", "of": {"carriers": "holes"}, "method": {"name": "Boltzmann equation at a constant relaxation time, on HSE06's bands with spin–orbit coupling, as our own script fitted them to its levels and r²SCAN's", "program": "The DFT code and BoltzTraP2 26.3.1", "known_error": "In our only tests with gaps over 1 eV in r²SCAN, on three oxides and TiCoSb, whose gaps reach 2.2 eV, it fell short of all 14 measured coefficients, typically by a third."}, "notes": ["BoltzTraP2 interpolated the bands from 76 k-points that symmetry leaves distinct, and misses further points near the edges by about 1 meV.", "Each mass is that of one parabolic band with as many holes and the same conductivity or Seebeck coefficient.", "The values without an axis are for grains of all orientations side by side.", "While one sign of carrier conducts, the coefficient depends on how the relaxation time changes with energy, and not on its length. The second set of values has scattering in proportion to the density of states, which in doped crystals missed measurements by more, nearly always falling short, and sometimes had the wrong sign.", "The highest power factor is sought among the dopings of 10¹⁷ to 10²¹ per cm³ that give the coefficient the carriers' own sign, and leave the Fermi level within 0.5 eV of the gap.", "Doping only moves the Fermi level in the static crystal's bands, which is crude at 10²¹ per cm³. Phonon drag and polarons are left out, and whether the crystal can be so doped or so heated isn't calculated.", "The remaining notes are on the crystal's structure and ground state.", "The gap of a halide in r²SCAN is typically 25 to 35% too narrow, by our tests."], "structure": {"cell": {"a": 5.549, "c": 12.07}, "sites": [["Ba", "2a", 0, 0, 0], ["Sr", "2c", 0, 0.5, 0.25], ["Zn", "2b", 0, 0, 0.5], ["Zn", "2d", 0, 0.5, 0.75], ["F", "8g", 0.1422, 0.2528, 0.4136], ["F", "8g", 0.1651, 0.751, 0.828]], "relaxed_in": "r²SCAN", "starting_structure": "a calculated one from the Alexandria database"}, "values": {"net_doping_per_cm3": [1e+18, 1e+19, 1e+20, 1e+21], "seebeck_coefficient_microvolt_per_K": {"300 K": [639, 442, 250, 94], "600 K": [733, 535, 338, 148], "900 K": [781, 582, 384, 189]}, "seebeck_coefficient_with_scattering_by_density_of_states_microvolt_per_K": {"300 K": [564, 366, 176, 20], "600 K": [667, 469, 272, 84], "900 K": [724, 526, 327, 132]}, "seebeck_coefficient_by_axis_microvolt_per_K": {"a": {"300 K": [644, 447, 255, 101], "600 K": [740, 542, 345, 156], "900 K": [792, 593, 395, 201]}, "c": {"300 K": [635, 437, 246, 88], "600 K": [726, 528, 331, 140], "900 K": [769, 571, 373, 175]}}, "conductivity_over_relaxation_time_1e18_per_ohm_m_s": {"300 K": [0.0073, 0.073, 0.69, 4.9], "600 K": [0.0038, 0.038, 0.37, 2.9], "900 K": [0.0023, 0.023, 0.22, 1.9]}, "conductivity_over_relaxation_time_by_axis_1e18_per_ohm_m_s": {"a": {"300 K": [0.0052, 0.052, 0.5, 3.6], "600 K": [0.0028, 0.028, 0.28, 2.2], "900 K": [0.0018, 0.018, 0.17, 1.5]}, "c": {"300 K": [0.012, 0.11, 1.1, 7.3], "600 K": [0.0057, 0.057, 0.56, 4.3], "900 K": [0.0033, 0.033, 0.32, 2.7]}}, "fermi_level_below_the_valence_band_top_eV": {"300 K": [-0.13, -0.07, -0.01, 0.08], "600 K": [-0.34, -0.22, -0.1, 0.03], "900 K": [-0.57, -0.39, -0.21, -0.03]}, "conductivity_mass_in_electron_masses": {"300 K": [3.9, 3.9, 4.1, 5.8], "600 K": [7.4, 7.4, 7.6, 9.7], "900 K": [12, 12, 13, 15]}, "seebeck_mass_in_electron_masses": {"300 K": [3.1, 3.1, 3.2, 3.4], "600 K": [3.2, 3.2, 3.2, 3.0], "900 K": [3.1, 3.1, 3.1, 2.9]}, "highest_power_factor_over_relaxation_time_1e10_W_per_m_K2_s": {"300 K": 5.4, "600 K": 6.9, "900 K": 6.8}, "doping_at_that_power_factor_per_cm3": {"300 K": 4e+20, "600 K": 6e+20, "900 K": 9e+20}, "seebeck_coefficient_at_that_power_factor_microvolt_per_K": {"300 K": 157, "600 K": 191, "900 K": 196}, "gap_of_these_bands_eV": 7.41}, "ground_state": {"method": "r²SCAN", "program": "dft", "energy_above_hull_meV_per_atom": 45, "magnetic_order": "none"}, "notes_on_the_results": {"notes": ["The bands are r²SCAN's, corrected by a fit to HSE06's own levels at 37 k-points. Near the edges the fit misses a point that is left out of it by about 6 meV, on average.", "The bands have a gap of 7.41 eV, against a gap of 5.73 eV in r²SCAN with spin–orbit coupling.", "Within 0.3 eV of their top, the valence bands have maxima at Γ (one valley) and at Γ (one valley, 0.29 eV lower)."]}, "run_times": {"this_property": ["r²SCAN+SOC single point with band energies, 4 runs (12 atoms, 4×4×4 k-mesh): from 8 s (bands at 6 k-points) to 24 s (bands at 45 k-points) on 16 vCPUs (AMD EPYC), summing to 57 s.", "Gaussian-process model of a hybrid's correction to the bands, 3 runs: 2 s each on 4 vCPUs, summing to 6 s.", "HSE06+SOC single point with band energies, 2 runs (12 atoms, 3×3×3 k-mesh, light settings): 66 s (bands at 13 k-points) and 1.7 min (bands at 18 k-points) on 16 vCPUs (AMD EPYC).", "BoltzTraP2, band interpolation and Boltzmann transport (12 atoms, 28 bands, 76 irreducible k-points): 10 s on 4 vCPUs (AMD EPYC).", "BoltzTraP2, band interpolation and search for valleys (12 atoms, 28 bands, 76 irreducible k-points): 3 s on 4 vCPUs (AMD EPYC).", "Together these used 62 vCPU-minutes."]}}